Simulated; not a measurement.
{"step": "RhH(CO)2* + H* → Rh(CO)2* + H2*", "face": "RhAl(110)", "about": "Part of a network of reactions for the thermal atomic layer deposition of RhAl on itself. The slab was cut from the crystal at rev-vdW-DF2's lattice (a = 2.990 Å), and is 6.4 Å thick, with its lowest 50% of atoms held and Al and Rh outermost. In rev-vdW-DF2 it had the lowest surface energy of 8 endings of 5 low-index faces that aren't polar, each in its smallest cell, at chemical potentials midway between those of the film's equilibria with its two neighbouring solids. In rev-vdW-DF2's tests of this slab with Cl, CO and an adatom, a finer k-mesh than the energies' moved an energy of adsorption by up to 0.04 eV (2.3%), a wider cell (where the site was the same) by 0.009 eV (0.5%), and more held layers by 0.06 eV (3.7%), where the percentages are of those energies' mean size.", "method": "Plane-wave PAW DFT in our DFT code. rev-vdW-DF2 made the structures and vibrations, from starts that learned potentials proposed, and r²SCAN+rVV10, optB88-vdW and RPBE are single points on those structures. optB88-vdW is close kin to rev-vdW-DF2, so their agreement shows little, and RPBE has no dispersion, so it binds large fragments too weakly. A star marks what is adsorbed. Each fragment is alone in its cell on a clean face, where a film that grows is crowded and rough. Energies are electronic, with no zero-point energy unless they say so. The slab is Al32Rh32, with its lowest 32 atoms held, in a cell of 1.01 nm² by 27.5 Å, with a dipole correction. Its k-mesh is 2×2 shifted for structures and 3×3 for energies, which are extrapolated from a Gaussian smearing of 0.2 eV. Each energy had a search for lower electronic states. rev-vdW-DF2's also tested for a magnet, and the other methods have spin only where it found one. Wavenumbers are with the slab held still, so by the reduced mass the stretch of a bond to one of its atoms is too low, by up to about half where that atom is much the lighter. Reactants and products are each at their lowest found, and apart, from runs that aren't among those timed here. For a metal complex that any cycle doses, a whole silane, H2, O2, O3 and N2O, that is only among the forms in which it lands from the gas. Atoms count as bonded within 1.22 times the sum of their covalent radii plus 0.1 Å, and hollows of different stacking aren't told apart.", "search": "The learned potential PET-MAD began 36 scans and 80 guesses with the bonds half made, and refined the lowest. Another learned potential climbed from 32 copies of the lowest tops. DFT tried 2 of the lowest paths, and a lower one may exist. Moves between sites and conformers are taken to be faster than the step. One calculator jumped between all these structures, which is the likely cause of any warning on its trajectory's energy.", "known_errors": ["Against 15 barriers of small molecules on Ru, Rh, Ir and NiAl, derived from measurements (three are those of functionals that match molecular beams, one of them RPBE), the mean absolute error was 0.41 eV (46% of the mean size) in rev-vdW-DF2, 0.50 (55%) in r²SCAN+rVV10, 0.35 (39%) in optB88-vdW and 0.16 (18%) in RPBE. On average rev-vdW-DF2 put the 7 from the gas 0.56 eV (77%) too low, the 5 splittings on the surface 0.29 eV (31%) too low and the 3 recombinations 0.28 eV (22%) too high. In rev-vdW-DF2, 29 differences between them of over 0.2 eV (0.87 on average) were 58% off, and 86% had the right sign. So rev-vdW-DF2 missed our pass mark (0.2 eV and 25%, with differences under 50% off and 85% right in sign). RPBE met it. Trends between faces are barely tested. No measured case had a halogen, a precursor or a large ligand, or was on Mo or a silicide.", "In all 26 whole reactions that were checked against tabulated enthalpies (of metal halides, carbonyls and RuO₄), all four methods put the way from the gaseous precursor to the film too far uphill, by a mean 1.6 to 1.9 eV a molecule (47% to 57% of the mean size). Their spread doesn't show this error, and how it's shared among the steps is unknown.", "A random 162 steps were searched again on PET-MAD alone, about three times as hard and from another seed. In rev-vdW-DF2 its top was over 0.1 eV lower (about 14% of a typical barrier) in 24, and that much higher in 11. Only 10 of the lower ones were converged saddles that lead to the products, and those were at most 0.5 eV lower.", "As a test of the program alone, VASP made r²SCAN+rVV10 single points on the same structures for 1099 steps of smaller fragments without spin. Its barriers differed from our DFT code's by a mean 0.004 eV (0.6% of their mean size), and by at most 0.03."], "outcome": "The top is a saddle that was converged on DFT's forces, with a negative curvature along its mode. DFT relaxations from its two sides gave the structures before and after it. Those could stop at 0.05 eV/Å, so either may be a shelf and no true minimum.", "reaction_energy_eV": {"rev-vdW-DF2": 0.03, "r²SCAN+rVV10": -0.02, "optB88-vdW": 0.07, "RPBE": 0.13, "range": "0.15 eV, of values near zero (0.09 eV without RPBE)", "signs": "too near zero to tell"}, "in_rev-vdW-DF2": {"apart": {"RhH(CO)2*": "Rh to 2 Al and 2 Rh; C to 1 Rh; H to 1 Rh", "H*": "H to 1 Al and 2 Rh", "Rh(CO)2*": "Rh to 2 Al and 2 Rh; C to 1 Rh (×2)", "H2*": "H to 1 Rh (×2)"}, "along_the_path": {"before": {"eV_against_the_top_on_the_structures_mesh": -1.29, "parting_Rh1–H6_Å": 1.77, "forming_H6–H7_Å": 2.0, "bonded": "Rh to 1 Al and 2 Rh; H to 1 Rh; H to 1 Al and 2 Rh"}, "top": {"eV_against_the_top_on_the_structures_mesh": 0.0, "parting_Rh1–H6_Å": 2.83, "forming_H6–H7_Å": 0.77, "bonded": "Rh to 1 Al and 2 Rh"}, "after": {"eV_against_the_top_on_the_structures_mesh": -0.55, "parting_Rh1–H6_Å": 4.26, "forming_H6–H7_Å": 0.75, "bonded": "Rh to 1 Al and 2 Rh"}}, "at_the_top": {"bonds_to_the_slab_Å": {"Rh1–Al(s)": [2.48], "Rh1–Rh(s)": [2.57, 2.92]}, "own_bonds_Å": {"Rh1–C2": 1.89, "C2–O3": 1.15, "Rh1–C4": 1.87, "C4–O5": 1.15, "H6–H7": 0.77}, "bader_charge_e": -0.43, "bader_charges_e": {"Rh1": -0.1, "C2": 0.95, "O3": -1.11, "C4": 0.95, "O5": -1.1, "H6": -0.0, "H7": -0.02}, "work_function_eV": {"clean": 5.05, "with_it": 5.21}, "d_band_centre_of_the_bonded_atoms_when_clean_eV": -1.61, "largest_move_of_a_slab_atom_Å": 0.16, "wavenumbers_cm-1": "460i 30 31 43 59 78 95 147 164 217 326 346 367 373 415 447 466 501 1965 2015 3847"}}, "run_times": ["a search for a fragment's poses with the learned potential PET-MAD (70 atoms): 429 s on 16 vCPUs (AMD EPYC).", "a search for a step's saddles with the learned potential PET-MAD (71 atoms): 2,142 s on 16 vCPUs (AMD EPYC).", "rev-vdW-DF2 search for a saddle and its ends in our DFT code, with the learned potential PET-MAD choosing the steps, 2 runs (71 atoms): 1,164 to 2,680 s each on 16 vCPUs (AMD EPYC, Intel Xeon).", "rev-vdW-DF2 relaxation of a slab in our DFT code (64 atoms): 21 s on 16 vCPUs (AMD EPYC).", "rev-vdW-DF2 single point on a slab in our DFT code, with a search for lower electronic states, 3 runs (64 to 71 atoms): 18 to 338 s each on 16 vCPUs (AMD EPYC, Intel Xeon).", "r²SCAN+rVV10 single point on a slab in our DFT code, with a search for lower electronic states, 2 runs (64 to 71 atoms): 99 to 151 s each on 16 vCPUs (AMD EPYC, Intel Xeon).", "optB88-vdW single point on a slab in our DFT code, with a search for lower electronic states, 2 runs (64 to 71 atoms): 34 to 44 s each on 16 vCPUs (AMD EPYC, Intel Xeon).", "RPBE single point on a slab in our DFT code, with a search for lower electronic states, 2 runs (64 to 71 atoms): 25 to 27 s each on 16 vCPUs (AMD EPYC).", "searches for saddles and their ends with a learned potential, and not DFT (71 atoms): 49 s on one shared H100.", "rev-vdW-DF2 relaxation of a held top in our DFT code, with the learned potential PET-MAD choosing the steps (71 atoms): 130 s on 16 vCPUs (AMD EPYC).", "rev-vdW-DF2 force constants of an adsorbate by finite differences in our DFT code, 2 runs (71 atoms): 178 to 294 s each on 16 vCPUs (AMD EPYC)."]}